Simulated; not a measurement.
{"formula": "MgZnSe2", "space_group": "Pmn2_1", "property": "point defect", "of": {"defect": "Mg vacancy"}, "method": {"name": "r²SCAN+rVV10 supercell at one k-point, searched from several starting structures in PBEsol, corrected for its size, and set against HSE06's band edges", "program": "VASP 6.6.1, with our DFT code for the band edges and the permittivity, and pydefect 0.10.1 for the correction", "known_error": "This sort of defect wasn't checked systematically, but donors' levels deeper than 0.1 eV were 0.4 eV from measured ones on average, and anion vacancies' 0.6 eV, and localised holes were up to 0.8 eV too deep; formation energies were 0.5 eV off for Schottky and Frenkel pairs, nearly all in halides, and a like calculation of neutral oxygen vacancies was 0.8 eV off."}, "notes": ["Charges from +4 to −2 were calculated, in a supercell of 48 atoms whose images lie 9.8 Å apart. There, at one mean-value k-point, away from Γ, VASP relaxed 50 defect structures with PBEsol, and then, with r²SCAN+rVV10, the best at each charge that the defect held. A relaxation stops, often at its first step in the second functional, once it is predicted to gain under 4 meV more in the first or 8 meV in the second, and that gain is counted. One that runs out of steps may have up to 50 meV left. The size correction (after Kumagai and Oba) uses a static permittivity of 7.6 to 8.2 by axis.", "The remaining notes are on the crystal's structure and ground state.", "The gap in r²SCAN+rVV10 is typically 20 to 30% too narrow, by our tests."], "caution": "Some of these results are doubtful; see the notes after them.", "structure": {"cell": {"a": 4.079, "b": 7.131, "c": 6.657}, "sites": [["Mg", "2a", 0, 0.0864, 0], ["Zn", "2a", 0, 0.4209, 0.499], ["Se", "2a", 0, 0.0958, 0.6168], ["Se", "2a", 0, 0.4262, 0.129]], "relaxed_in": "r²SCAN+rVV10", "starting_structure": "a calculated one from the Alexandria database"}, "values": {"host_band_gap_eV": 3.01, "stable_charges": [2, -1, -2], "transition_levels": [{"charges": "+2/-1", "above_valence_band_eV": null, "below_conduction_band_eV": null}, {"charges": "-1/-2", "above_valence_band_eV": 1.55, "below_conduction_band_eV": 1.45, "kind": "hole localised at the defect"}], "formation_energy_with_fermi_level_at_valence_band_top_eV": {"+4": 2.11, "+3": 1.42, "+2": 1.18, "0": 2.52, "-1": 2.99, "-2": 4.54}, "formation_energy_with_fermi_level_in_mid_gap_eV": 1.49, "growth_for_these_energies": {"favours_the_defect": "most", "chemical_potentials_from_elements_at_0_K_eV": {"Mg": -2.88}, "in_equilibrium_with": ["the phases into which the crystal would decompose, in its place", "solid MgSe from the Materials Project", "solid MgSe₂ from the Materials Project"]}, "opposite_growth": {"chemical_potentials_from_elements_at_0_K_eV": {"Mg": -1.29}, "in_equilibrium_with": ["the phases into which the crystal would decompose, in its place", "elemental Zn", "solid MgSe from the Materials Project", "solid ZnSe from the Materials Project"], "adds_to_formation_energy_eV": 1.59}, "unpaired_electrons": {"+2": 0, "-1": 1, "-2": 0}, "capture_of_a_carrier": {"charge_before": -1, "captures": "electron", "zero_phonon_line_eV": 1.45, "relaxation_energy_eV": 0.45, "mean_phonon_energy_meV": 27, "huang_rhys_factor": 16.6, "classical_barrier_to_nonradiative_capture_eV": 0.56, "emission_peak_if_radiative_eV": 1.0, "emission_width_at_300_K_eV": 0.37}}, "ground_state": {"method": "r²SCAN+rVV10", "program": "our DFT code", "energy_above_hull_meV_per_atom": 27, "magnetic_order": "none"}, "notes_on_the_results": {"notes": ["Aligned by the mean electrostatic potential, HSE06's valence-band top lies 0.34 eV below r²SCAN+rVV10's, and its conduction-band bottom 0.18 eV above r²SCAN+rVV10's, whose gap is 2.50 eV with the supercell's settings. Unless it is said below, a deep level stays put while those edges move, so its depth changes by that edge's shift.", "The level (+2/−1) isn't settled, since if the localised hole comes out too deep, it comes out too near the valence band. The crossing (+2/−2) doesn't depend on that, and lies 0.84 eV above the valence-band top. At the level (−1/−2) the hole is localised on a single Se (one with 2 Mg and 1 Zn neighbours). Its energy is taken from the orbital that it empties, in the distorted cell with that orbital filled, since r²SCAN would spread it out, and moves with the valence-band top from r²SCAN to HSE06.", "At a charge of −2, its 4 nearest Se (at first 2.54 to 2.57 Å away) move about 0.15 Å inwards. At a charge of +2, one Se atom nearby moves 3.2 Å, into the empty site, and then has 3 Se at 2.55 to 2.59 Å. At a charge of −1 the defect has the localised hole. 70% of its orbital is on one Se. The Se's bond to Zn, of 2.38 Å, lengthens by 0.10 Å, and its 2 bonds to Mg, of 2.48 Å, lengthen by 0.09 Å. The Se moves 0.30 Å relative to those neighbours.", "At a charge of 0 it or the atoms near it can rearrange, but the best such structure that was found misses being stable by 0.14 eV where it comes nearest: one Se atom nearby moves 1.0 Å towards the site, and then has 1 Se at 2.43 Å and 2 Mg at 2.59 to 2.62 Å, while one other Se atom moves 0.8 Å towards the site.", "These energies put the crystal 27 meV per atom above its competing phases of other formulas, which is within the functional's error, so it is taken as level with them, which narrows the chemical potentials' range or fixes them.", "At a charge of −1 the defect can capture an electron from the conduction-band bottom, which frees 1.45 eV. The atoms then move, by 4.0 amu^½ Å in mass-weighted distance, and give 0.45 eV to phonons, so the emission peaks at 1.00 eV. Of that relaxation, 0.12 eV is the correction for the cell's size, mostly for the ions' polarisation beyond it. The motion and its forces are only those within the cell. By the forces that set off that motion, the phonons' mean energy is 27 meV, and so the Huang–Rhys factor is 17. That makes the band 0.26 eV wide at half its height in the cold, and 0.37 eV at 300 K. The two states' parabolas cross 0.56 eV up, which is the classical barrier to capture without light. Any error in HSE06's gap passes into these energies. Stiff modes rule the phonons' mean energy, so the Huang–Rhys factor is a lower bound. In our tests in GaN, this method's emission peaks were 0.15 to 0.9 eV too low.", "At a charge of +2 and 0 at least one starting structure didn't settle, or rearranged the whole cell, and is left out. At a charge of 0 or above, the vacancy's holes can bond the anions around it in many ways. So further starting structures brought those anions together, or moved one towards the empty site. The most promising new structures, if any, were also relaxed in r²SCAN+rVV10, and count where it finds them clearly lower. A still lower one isn't ruled out.", "These numbers aren't settled, and are only for information. Counted from the valence-band top, the runs put the level (+2/−1) at 0.60 eV.", "With the Fermi level less than 0.74 eV below the conduction-band bottom its energy is below zero, so it would form until it had pushed the Fermi level back.", "The size correction reaches 2.7 eV, so the energy at a charge of +4 is less sure. At a charge of +2 it has in effect become Se on Mg's site beside a vacancy of Se. No barrier to that change was calculated, so a plain vacancy may persist, with other levels. Only the nearest neighbours are listed, so longer bonds may be left out. HSE06 often makes so wide a gap too narrow, by a few tenths of an eV or, in the widest, by over 2 eV, so levels may lie further from one edge or both than is given, and one just inside the true gap may be missed. The edges' error also passes into the formation energies of charged states, and of those with a shallow or localised carrier.", "Another form of this crystal is 3 meV per atom lower, so this one may be unstable to a distortion that this supercell can't hold."]}, "run_times": {"this_property": ["Our DFT code, r²SCAN single point, 2 runs (8 atoms): 9 s (54 k-points) and 15 s (192 k-points) on 4 vCPUs (AMD EPYC).", "Our DFT code, r²SCAN single point with band energies, 3 runs (8 atoms): from 8 s (54 k-points, bands at 4 k-points) to 15 s (108 k-points, bands at 4 k-points) on 4 vCPUs (AMD EPYC), summing to 37 s.", "Our DFT code, HSE06 single point (8 atoms, 54 k-points): 28 s on 16 vCPUs (AMD EPYC).", "Our DFT code, r²SCAN DFPT Γ-point phonons, permittivity and Born charges with their ground state (8 atoms, 90 k-points, further k-points of its own for the field's response): 63 s on 16 vCPUs (AMD EPYC).", "pydefect, finite-size charge corrections, 53 runs: 1 to 4 s each on 4 vCPUs, summing to 1.8 min.", "Its runs, timed or not, include those on the perfect crystal, and any on an element, but not those behind its hull of competing phases."]}}